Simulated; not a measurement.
{"formula": "Li2Sn(OH)6", "space_group": "P2_1/c", "property": "infrared spectrum", "method": {"name": "r²SCAN, from the harmonic vibrations at Γ and the Born charges", "program": "dft", "known_error": "In our tests of r²SCAN on 200 measured infrared and Raman lines of 41 crystals, half of the frequencies were within 1.6% and nine in ten within 7%, soft ones worst, but no intensity was compared with a measurement."}, "notes": ["By symmetry, the optical modes are 21Ag + 21Bg, seen in Raman spectra alone; and 23Au + 22Bu, seen in infrared spectra alone.", "Only a few kinds of bond are examined in naming a mode's motion, so it may also stretch others.", "The lines are at their harmonic, transverse frequencies. Stability away from Γ wasn't calculated. Intensities are areas, averaged over directions and for a mole of the formula as it's written. A relative one has the largest as 100, and is null where symmetry forbids the line. Brackets give the direction of the field that is absorbed. Only the main shares of the kinetic energy are given.", "Harmonic stretches of bonds to H lie several per cent above the real ones.", "The values leave out spin–orbit coupling.", "The remaining notes are on the crystal's structure and ground state.", "The gap in r²SCAN is typically 20 to 30% too narrow, by our tests."], "caution": "Some of these results are doubtful; see the notes after them.", "values": {"infrared_active_lines": 45, "strongest_line_cm-1": 3420, "its_intensity_km_per_mol": 1800, "total_intensity_km_per_mol": 10562, "highest_polar_longitudinal_frequency_cm-1": 3633, "lines": [{"frequency_cm-1": 83, "symmetry": "Bu (⊥ b)", "relative_intensity": 0, "raman_active": false, "kinetic_energy": "Sn 63%, O 34%"}, {"frequency_cm-1": 87, "symmetry": "Au (∥ b)", "relative_intensity": 0, "raman_active": false, "kinetic_energy": "Sn 58%, O 36%"}, {"frequency_cm-1": 96, "symmetry": "Ag", "relative_intensity": null, "raman_active": true, "kinetic_energy": "O 83%", "motion": "shifts OH groups"}, {"frequency_cm-1": 125, "symmetry": "Au (∥ b)", "relative_intensity": 0, "raman_active": false, "kinetic_energy": "Sn 75%, O 24%"}, {"frequency_cm-1": 127, "symmetry": "Ag", "relative_intensity": null, "raman_active": true, "kinetic_energy": "O 78%, Li 17%", "motion": "shifts OH groups"}, {"frequency_cm-1": 162, "symmetry": "Bg", "relative_intensity": null, "raman_active": true, "kinetic_energy": "O 93%", "motion": "shifts OH groups"}, {"frequency_cm-1": 174, "symmetry": "Bg", "relative_intensity": null, "raman_active": true, "kinetic_energy": "O 83%", "motion": "shifts OH groups"}, {"frequency_cm-1": 179, "symmetry": "Au (∥ b)", "relative_intensity": 0, "raman_active": false, "kinetic_energy": "O 58%, Li 29%", "motion": "shifts OH groups"}, {"frequency_cm-1": 199, "symmetry": "Bu (⊥ b)", "relative_intensity": 5, "raman_active": false, "kinetic_energy": "O 49%, Sn 30%, Li 17%"}, {"frequency_cm-1": 219, "symmetry": "Au (∥ b)", "relative_intensity": 1, "raman_active": false, "kinetic_energy": "O 72%, Sn 16%", "motion": "shifts OH groups"}, {"frequency_cm-1": 219, "symmetry": "Bg", "relative_intensity": null, "raman_active": true, "kinetic_energy": "O 72%, Li 23%", "motion": "shifts OH groups"}, {"frequency_cm-1": 227, "symmetry": "Au (∥ b)", "relative_intensity": 7, "raman_active": false, "kinetic_energy": "O 74%", "motion": "shifts OH groups"}, {"frequency_cm-1": 232, "symmetry": "Bu (⊥ b)", "relative_intensity": 4, "raman_active": false, "kinetic_energy": "O 55%, Sn 21%, Li 18%", "motion": "shifts OH groups"}, {"frequency_cm-1": 239, "symmetry": "Ag", "relative_intensity": null, "raman_active": true, "kinetic_energy": "O 88%", "motion": "shifts OH groups"}, {"frequency_cm-1": 242, "symmetry": "Bu (⊥ b)", "relative_intensity": 1, "raman_active": false, "kinetic_energy": "O 78%", "motion": "shifts OH groups"}, {"frequency_cm-1": 265, "symmetry": "Bg", "relative_intensity": null, "raman_active": true, "kinetic_energy": "O 91%", "motion": "shifts OH groups"}, {"frequency_cm-1": 268, "symmetry": "Ag", "relative_intensity": null, "raman_active": true, "kinetic_energy": "O 84%", "motion": "shifts OH groups"}, {"frequency_cm-1": 277, "symmetry": "Au (∥ b)", "relative_intensity": 1, "raman_active": false, "kinetic_energy": "O 82%", "motion": "shifts OH groups"}, {"frequency_cm-1": 278, "symmetry": "Bu (⊥ b)", "relative_intensity": 1, "raman_active": false, "kinetic_energy": "O 83%", "motion": "shifts OH groups"}, {"frequency_cm-1": 282, "symmetry": "Ag", "relative_intensity": null, "raman_active": true, "kinetic_energy": "O 80%", "motion": "shifts OH groups"}, {"frequency_cm-1": 297, "symmetry": "Bu (⊥ b)", "relative_intensity": 11, "raman_active": false, "kinetic_energy": "O 57%, Li 23%, Sn 16%", "motion": "shifts OH groups"}, {"frequency_cm-1": 300, "symmetry": "Au (∥ b)", "relative_intensity": 0, "raman_active": false, "kinetic_energy": "O 71%", "motion": "shifts OH groups"}, {"frequency_cm-1": 303, "symmetry": "Bg", "relative_intensity": null, "raman_active": true, "kinetic_energy": "O 62%, Li 34%", "motion": "shifts OH groups"}, {"frequency_cm-1": 306, "symmetry": "Ag", "relative_intensity": null, "raman_active": true, "kinetic_energy": "O 69%, Li 25%", "motion": "shifts OH groups"}, {"frequency_cm-1": 309, "symmetry": "Bg", "relative_intensity": null, "raman_active": true, "kinetic_energy": "O 53%, Li 44%"}, {"frequency_cm-1": 325, "symmetry": "Bu (⊥ b)", "relative_intensity": 6, "raman_active": false, "kinetic_energy": "O 85%", "motion": "shifts OH groups"}, {"frequency_cm-1": 329, "symmetry": "Au (∥ b)", "relative_intensity": 3, "raman_active": false, "kinetic_energy": "O 67%, Li 20%", "motion": "shifts OH groups"}, {"frequency_cm-1": 334, "symmetry": "Ag", "relative_intensity": null, "raman_active": true, "kinetic_energy": "O 52%, Li 45%"}, {"frequency_cm-1": 339, "symmetry": "Bg", "relative_intensity": null, "raman_active": true, "kinetic_energy": "O 84%", "motion": "shifts OH groups"}, {"frequency_cm-1": 339, "symmetry": "Bu (⊥ b)", "relative_intensity": 0, "raman_active": false, "kinetic_energy": "O 52%, Li 44%"}, {"frequency_cm-1": 351, "symmetry": "Au (∥ b)", "relative_intensity": 13, "raman_active": false, "kinetic_energy": "O 53%, Li 44%"}, {"frequency_cm-1": 426, "symmetry": "Bg", "relative_intensity": null, "raman_active": true, "kinetic_energy": "O 82%", "motion": "shifts OH groups"}, {"frequency_cm-1": 436, "symmetry": "Ag", "relative_intensity": null, "raman_active": true, "kinetic_energy": "O 86%", "motion": "shifts OH groups"}, {"frequency_cm-1": 463, "symmetry": "Ag", "relative_intensity": null, "raman_active": true, "kinetic_energy": "O 72%, Li 21%", "motion": "shifts OH groups"}, {"frequency_cm-1": 465, "symmetry": "Bg", "relative_intensity": null, "raman_active": true, "kinetic_energy": "O 59%, Li 37%", "motion": "shifts OH groups"}, {"frequency_cm-1": 466, "symmetry": "Bu (⊥ b)", "relative_intensity": 25, "raman_active": false, "kinetic_energy": "Li 52%, O 33%"}, {"frequency_cm-1": 467, "symmetry": "Au (∥ b)", "relative_intensity": 2, "raman_active": false, "kinetic_energy": "O 50%, Li 37%", "motion": "stretches Sn–O"}, {"frequency_cm-1": 476, "symmetry": "Ag", "relative_intensity": null, "raman_active": true, "kinetic_energy": "Li 71%, O 26%"}, {"frequency_cm-1": 481, "symmetry": "Au (∥ b)", "relative_intensity": 6, "raman_active": false, "kinetic_energy": "Li 50%, O 38%"}, {"frequency_cm-1": 491, "symmetry": "Bg", "relative_intensity": null, "raman_active": true, "kinetic_energy": "O 55%, Li 43%", "motion": "shifts OH groups"}, {"frequency_cm-1": 492, "symmetry": "Bu (⊥ b)", "relative_intensity": 3, "raman_active": false, "kinetic_energy": "O 77%", "motion": "shifts OH groups"}, {"frequency_cm-1": 494, "symmetry": "Au (∥ b)", "relative_intensity": 0, "raman_active": false, "kinetic_energy": "O 45%, Li 39%"}, {"frequency_cm-1": 500, "symmetry": "Bu (⊥ b)", "relative_intensity": 6, "raman_active": false, "kinetic_energy": "Li 61%, O 27%"}, {"frequency_cm-1": 506, "symmetry": "Bg", "relative_intensity": null, "raman_active": true, "kinetic_energy": "O 48%, Li 42%"}, {"frequency_cm-1": 514, "symmetry": "Ag", "relative_intensity": null, "raman_active": true, "kinetic_energy": "Li 50%, O 43%"}, {"frequency_cm-1": 540, "symmetry": "Bu (⊥ b)", "relative_intensity": 16, "raman_active": false, "kinetic_energy": "O 70%", "motion": "shifts OH groups"}, {"frequency_cm-1": 546, "symmetry": "Bu (⊥ b)", "relative_intensity": 15, "raman_active": false, "kinetic_energy": "O 64%, Li 29%", "motion": "shifts OH groups"}, {"frequency_cm-1": 548, "symmetry": "Au (∥ b)", "relative_intensity": 12, "raman_active": false, "kinetic_energy": "O 72%", "motion": "shifts OH groups"}, {"frequency_cm-1": 560, "symmetry": "Au (∥ b)", "relative_intensity": 2, "raman_active": false, "kinetic_energy": "O 63%, Li 17%", "motion": "shifts OH groups"}, {"frequency_cm-1": 567, "symmetry": "Ag", "relative_intensity": null, "raman_active": true, "kinetic_energy": "O 88%", "motion": "shifts OH groups"}, {"frequency_cm-1": 581, "symmetry": "Bg", "relative_intensity": null, "raman_active": true, "kinetic_energy": "O 61%, Li 27%", "motion": "shifts OH groups"}, {"frequency_cm-1": 592, "symmetry": "Bu (⊥ b)", "relative_intensity": 21, "raman_active": false, "kinetic_energy": "H 84%", "motion": "turns OH groups"}, {"frequency_cm-1": 618, "symmetry": "Ag", "relative_intensity": null, "raman_active": true, "kinetic_energy": "H 87%", "motion": "turns OH groups"}, {"frequency_cm-1": 631, "symmetry": "Au (∥ b)", "relative_intensity": 8, "raman_active": false, "kinetic_energy": "H 76%", "motion": "turns OH groups"}, {"frequency_cm-1": 639, "symmetry": "Bg", "relative_intensity": null, "raman_active": true, "kinetic_energy": "H 72%, Li 15%", "motion": "turns OH groups"}, {"frequency_cm-1": 771, "symmetry": "Bu (⊥ b)", "relative_intensity": 9, "raman_active": false, "kinetic_energy": "H 95%", "motion": "turns OH groups"}, {"frequency_cm-1": 786, "symmetry": "Au (∥ b)", "relative_intensity": 1, "raman_active": false, "kinetic_energy": "H 95%", "motion": "turns OH groups"}, {"frequency_cm-1": 816, "symmetry": "Bg", "relative_intensity": null, "raman_active": true, "kinetic_energy": "H 90%", "motion": "turns OH groups"}, {"frequency_cm-1": 825, "symmetry": "Ag", "relative_intensity": null, "raman_active": true, "kinetic_energy": "H 92%", "motion": "turns OH groups"}, {"frequency_cm-1": 850, "symmetry": "Ag", "relative_intensity": null, "raman_active": true, "kinetic_energy": "H 97%", "motion": "turns OH groups"}, {"frequency_cm-1": 904, "symmetry": "Au (∥ b)", "relative_intensity": 2, "raman_active": false, "kinetic_energy": "H 93%", "motion": "turns OH groups"}, {"frequency_cm-1": 915, "symmetry": "Bg", "relative_intensity": null, "raman_active": true, "kinetic_energy": "H 96%", "motion": "turns OH groups"}, {"frequency_cm-1": 927, "symmetry": "Bu (⊥ b)", "relative_intensity": 1, "raman_active": false, "kinetic_energy": "H 94%", "motion": "turns OH groups"}, {"frequency_cm-1": 933, "symmetry": "Au (∥ b)", "relative_intensity": 0, "raman_active": false, "kinetic_energy": "H 92%", "motion": "turns OH groups"}, {"frequency_cm-1": 948, "symmetry": "Ag", "relative_intensity": null, "raman_active": true, "kinetic_energy": "H 93%", "motion": "turns OH groups"}, {"frequency_cm-1": 966, "symmetry": "Bu (⊥ b)", "relative_intensity": 19, "raman_active": false, "kinetic_energy": "H 94%", "motion": "turns OH groups"}, {"frequency_cm-1": 983, "symmetry": "Au (∥ b)", "relative_intensity": 11, "raman_active": false, "kinetic_energy": "H 94%", "motion": "turns OH groups"}, {"frequency_cm-1": 1006, "symmetry": "Bg", "relative_intensity": null, "raman_active": true, "kinetic_energy": "H 94%", "motion": "turns OH groups"}, {"frequency_cm-1": 1026, "symmetry": "Ag", "relative_intensity": null, "raman_active": true, "kinetic_energy": "H 93%", "motion": "turns OH groups"}, {"frequency_cm-1": 1031, "symmetry": "Bg", "relative_intensity": null, "raman_active": true, "kinetic_energy": "H 92%", "motion": "turns OH groups"}, {"frequency_cm-1": 1034, "symmetry": "Bu (⊥ b)", "relative_intensity": 13, "raman_active": false, "kinetic_energy": "H 93%", "motion": "turns OH groups"}, {"frequency_cm-1": 1096, "symmetry": "Ag", "relative_intensity": null, "raman_active": true, "kinetic_energy": "H 94%", "motion": "turns OH groups"}, {"frequency_cm-1": 1105, "symmetry": "Bu (⊥ b)", "relative_intensity": 14, "raman_active": false, "kinetic_energy": "H 94%", "motion": "turns OH groups"}, {"frequency_cm-1": 1106, "symmetry": "Au (∥ b)", "relative_intensity": 3, "raman_active": false, "kinetic_energy": "H 94%", "motion": "turns OH groups"}, {"frequency_cm-1": 1124, "symmetry": "Bg", "relative_intensity": null, "raman_active": true, "kinetic_energy": "H 94%", "motion": "turns OH groups"}, {"frequency_cm-1": 3419, "symmetry": "Bg", "relative_intensity": null, "raman_active": true, "kinetic_energy": "H 94%", "motion": "stretches O–H"}, {"frequency_cm-1": 3420, "symmetry": "Bu (⊥ b)", "relative_intensity": 100, "raman_active": false, "kinetic_energy": "H 94%", "motion": "stretches O–H"}, {"frequency_cm-1": 3421, "symmetry": "Ag", "relative_intensity": null, "raman_active": true, "kinetic_energy": "H 94%", "motion": "stretches O–H"}, {"frequency_cm-1": 3424, "symmetry": "Au (∥ b)", "relative_intensity": 86, "raman_active": false, "kinetic_energy": "H 94%", "motion": "stretches O–H"}, {"frequency_cm-1": 3446, "symmetry": "Ag", "relative_intensity": null, "raman_active": true, "kinetic_energy": "H 94%", "motion": "stretches O–H"}, {"frequency_cm-1": 3457, "symmetry": "Bg", "relative_intensity": null, "raman_active": true, "kinetic_energy": "H 94%", "motion": "stretches O–H"}, {"frequency_cm-1": 3458, "symmetry": "Au (∥ b)", "relative_intensity": 46, "raman_active": false, "kinetic_energy": "H 94%", "motion": "stretches O–H"}, {"frequency_cm-1": 3473, "symmetry": "Bu (⊥ b)", "relative_intensity": 15, "raman_active": false, "kinetic_energy": "H 94%", "motion": "stretches O–H"}, {"frequency_cm-1": 3596, "symmetry": "Ag", "relative_intensity": null, "raman_active": true, "kinetic_energy": "H 94%", "motion": "stretches O–H"}, {"frequency_cm-1": 3600, "symmetry": "Bu (⊥ b)", "relative_intensity": 85, "raman_active": false, "kinetic_energy": "H 94%", "motion": "stretches O–H"}, {"frequency_cm-1": 3606, "symmetry": "Au (∥ b)", "relative_intensity": 12, "raman_active": false, "kinetic_energy": "H 94%", "motion": "stretches O–H"}, {"frequency_cm-1": 3627, "symmetry": "Bg", "relative_intensity": null, "raman_active": true, "kinetic_energy": "H 94%", "motion": "stretches O–H"}]}, "structure": {"cell": {"a": 5.147, "b": 5.412, "c": 9.969, "beta": 113.88}, "sites": [["Li", "4e", 0.4434, 0.2438, 0.8447], ["Sn", "2a", 0, 0, 0], ["O", "4e", 0.0884, 0.2409, 0.8649], ["O", "4e", 0.2393, 0.7288, 0.9532], ["O", "4e", 0.387, 0.0911, 0.1645], ["H", "4e", 0.0565, 0.7425, 0.7349], ["H", "4e", 0.1575, 0.5627, 0.9314], ["H", "4e", 0.5003, 0.18, 0.1213]], "relaxed_in": "r²SCAN", "starting_structure": "a measured one from the Crystallography Open Database"}, "ground_state": {"method": "r²SCAN", "program": "dft", "energy_above_hull_meV_per_atom": 0, "magnetic_order": "none"}, "notes_on_the_results": {"notes": ["The second strongest line, at 3424 cm⁻¹, is 86% as strong as the strongest, so a small error could make them change places.", "The Born charges, as means over directions and each element's atoms, are 1.01 for Li, 3.72 for Sn, −1.48 for O and 0.53 for H. A line's dipole needn't follow from the mean Born charges, since their principal values run from −1.90 to −1.11 for O and from 0.21 to 1.08 for H."]}, "run_times": {"this_property": ["r²SCAN DFPT Γ-point phonons, permittivity and Born charges with their ground state (30 atoms, 36 k-points, further k-points of its own for the field's response): 48 s on 16 vCPUs (AMD EPYC)."]}}